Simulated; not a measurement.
{"formula": "MnNi4", "space_group": "Immm", "property": "magnetic ground state among collinear orders", "method": {"name": "r²SCAN", "program": "dft", "known_error": "On metals of V to Ni other than oxides and halides in our tests, it told rightly whether a magnet has a net moment or is an antiferromagnet in 82 of 96, made strong magnets' net moments 14% too large on average, and gave moments to 13 of 22 that have no magnetic order. Its competing phases and elements may have used any of our builds. Put on one zero, their energies agreed within 0.13 meV per atom in nine of ten, but about one magnetic run in fifty ended in another state."}, "notes": ["The moments are spins alone, and a site's is that within a sphere whose radius is about 0.4 of its atom's shortest bond.", "A label such as Ni1 counts that element's sites, in the structure's order.", "Moments that are too large can reverse the polarisation's sign, as they do in iron.", "Another structure of this formula, one from Alexandria in space group I4/m, lies 20 meV per atom below the crystal.", "In our tests r²SCAN made most magnetic metals' net moments too large, a few by over half. A weak moment can be several times too large, and even a large one may not be real."], "caution": "Some of these results are doubtful; see the notes after them.", "structure": {"cell": {"a": 2.574, "b": 3.417, "c": 12.697}, "sites": [["Mn", "2a", 0, 0, 0], ["Ni", "4i", 0, 0, 0.2025], ["Ni", "4i", 0, 0, 0.3948]], "relaxed_in": "r²SCAN", "starting_structure": "a calculated one from the Alexandria database"}, "values": {"magnetic_order": "ferromagnetic", "kind_of_order_is_decided_in_this_method": true, "net_moment_μB_per_formula_unit": 6.54, "magnetisation_T": 1.37, "site_moments_μB": {"Mn": 3.6, "Ni1": 0.81, "Ni2": 0.78}, "spin_polarisation_at_fermi_level_percent": -57, "list_of_orders": [{"order": "parallel spins", "energy_meV_per_magnetic_atom": 0}, {"order": "spins opposed in half of the Mn–Mn pairs at 2.58 Å, none at 3.41 Å and 1/4 at 6.69 Å", "energy_meV_per_magnetic_atom": 37}, {"order": "spins opposed in half of the Mn–Mn pairs at 2.58 Å, none at 3.41 Å and 3/4 at 6.69 Å", "energy_meV_per_magnetic_atom": 45}, {"order": "spins opposed in none of the Mn–Mn pairs at 2.58 Å, none at 3.41 Å and all at 6.69 Å", "energy_meV_per_magnetic_atom": 52}, {"order": "spins opposed in all of the Mn–Mn pairs at 2.58 Å, none at 3.41 Å and half at 6.69 Å", "energy_meV_per_magnetic_atom": 58}]}, "measured": ["Measured on Ni0.8Mn0.2 (alloy): ordered moment 0.98 μB (for Mn, 96 K, in 20 kOe field, neutron diffuse scattering).", "Measured on Ni0.8Mn0.2 (alloy): saturation moment per atom 0.43 μB (96 K, at elevated temperature, not extrapolated to 0 K, magnetization)."], "ground_state": {"method": "r²SCAN", "program": "dft", "energy_above_hull_meV_per_atom": 74}, "notes_on_the_results": {"notes": ["By their coarse meshes of k-points, the list's energies can be several meV off.", "The polarisation is averaged over about 0.1 eV, and is negative since it favours the minority spin.", "This is the lowest state found from nine collinear starts. The list's distances and energies, per Mn or Ni atom, are from rougher runs with fewer k-points, on the structure relaxed from parallel spins. With the two compared states relaxed and with the full k-points, the best other state of short period (spins opposed in none of the pairs at 2.58 Å, none at 3.41 Å and all at 6.69 Å) lies 51 meV per Mn or Ni atom higher. An order that turns over less often, as with two layers up and two down, or unevenly, as with one spin in four, lies closer to parallel spins, at +33 meV per Mn or Ni atom with the full k-points, but isn't counted as the best other state. At least one more order whose period is longer than the shortest in its direction lies closer too, and isn't counted either. The list leaves out further states, from +65 up."]}}